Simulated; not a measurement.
{"formula": "AgCuIn2S4", "space_group": "I-42m", "property": "quasiparticle band gap", "method": {"name": "G₀W₀ from r²SCAN with the DFT code's correction for the incomplete basis, without phonons or spin–orbit coupling, but for the values that name the coupling", "program": "The DFT code, with the basis correction from", "known_error": "In our tests on 40 compounds of Cu, G₀W₀ from r²SCAN with the basis correction and the self-energy's diagonal alone missed 26 measured band gaps by 0.3 eV on average (by 14% in the median) and by 0.8 at worst, and was too wide in 6 and too narrow in 20. It lay from 0.19 eV below to 0.78 eV above the 14 measured optical gaps, which excitons can lower, and differed from them by 7% in the median. Spin–orbit coupling was included in those tests."}, "notes": ["For the gap with spin–orbit coupling, each band edge is moved as the coupling moves it in r²SCAN."], "values": {"band_gap_eV": 0.93, "gap_type": "direct", "valence_top_at": "Γ", "conduction_bottom_at": "Γ", "least_direct_gap_eV": 0.93, "numerical_error_eV": 0.26, "quasiparticle_weight_at_valence_top": 0.65, "quasiparticle_weight_at_conduction_bottom": 0.71, "gap_between_the_same_states_in_r²SCAN_eV": 0.31, "gap_between_the_same_states_with_bare_exchange_eV": 8.4, "band_gap_with_spin_orbit_eV": 0.91, "least_direct_gap_with_spin_orbit_eV": 0.91}, "structure": {"cell": {"a": 5.681, "c": 11.296}, "sites": [["Ag", "2a", 0, 0, 0], ["Cu", "2b", 0, 0, 0.5], ["In", "4d", 0, 0.5, 0.25], ["S", "8i", 0.2316, 0.2316, 0.3803]], "relaxed_in": "r²SCAN", "starting_structure": "a calculated one from the Alexandria database"}, "ground_state": {"method": "r²SCAN", "program": "dft", "energy_above_hull_meV_per_atom": 6, "band_gap_eV": 0.31, "magnetic_order": "none"}, "notes_on_the_results": {"notes": ["On 75 k-points, with the screening and the empty bands cut off at 100 eV, G₀W₀'s gap is an unconverged 0.48 eV between the final edge states. Extrapolating the mesh, from 32 and 75 points, changes that by +0.07 eV. The DFT code's own correction for the incomplete basis, taken from two further runs on that finer mesh, one without it and one with it and with the program's own choice of bands and screening cutoff, changes it by +0.38 eV. The numerical error is about ±0.26 eV, mostly from the basis. The basis's share of that error isn't measured for this crystal, but is taken as 40% of the correction, and at least 0.25 eV.", "The compact d levels of Ag and Cu converge very slowly with the basis in GW, so where they form a band edge, the gap rests on the DFT code's correction for that basis, and may be off by a few tenths of an eV.", "As is usual, this G₀W₀ takes only the self-energy's diagonal, and linearises the quasiparticle equation. The weights Z are from the runs without the basis correction.", "The DFT code gives the quasiparticle levels and their correction for the basis, and our own scripts extrapolate them in k-points and interpolate them onto a denser mesh of k-points."]}, "run_times": {"this_property": ["G₀W₀@r²SCAN quasiparticle energies with their ground state (8 atoms, 32 k-points, 458 bands, 100 eV screening cutoff): 30 s on 4 vCPUs (AMD EPYC).", "G₀W₀@r²SCAN quasiparticle energies with their ground state (8 atoms, 75 k-points, 458 bands, 100 eV screening cutoff): 22 s on 16 vCPUs (AMD EPYC).", "r²SCAN single point with band energies (8 atoms, 147 k-points, bands at 11 k-points): 11 s on 4 vCPUs (AMD EPYC).", "G₀W₀@r²SCAN quasiparticle energies without the basis correction, with their ground state (8 atoms, 75 k-points, 458 bands, 100 eV screening cutoff): 54 s on 4 vCPUs (Intel Xeon).", "G₀W₀@r²SCAN quasiparticle energies with the basis correction, with their ground state (8 atoms, 75 k-points, 279 bands, 100 eV screening cutoff): 55 s on 4 vCPUs (Intel Xeon).", "r²SCAN+SOC single point with band energies (8 atoms, 75 k-points, with a search for the band edges over many further k-points): 15 s on 16 vCPUs (AMD EPYC).", "Together these used 20 vCPU-minutes."]}}